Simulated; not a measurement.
{"formula": "TlInCl4", "space_group": "I4_1/amd", "property": "spin–orbit splittings at the band edges", "method": {"name": "r²SCAN with spin–orbit coupling", "program": "dft", "known_error": "In our tests on 11 semiconductors with no atom heavier than tellurium, r²SCAN's split-off energies were typically 5% under the measured ones (in Carrier and Wei, arXiv:cond-mat/0403409), while its gaps are usually too narrow, and its spin splittings have had only one test against measurement (Sakano et al., arXiv:1205.3005)."}, "notes": ["The bands, and so the gap, were made self-consistent with spin–orbit coupling, with no atom moved.", "The crystal has an inversion, which with time reversal keeps every level twofold, so no band's spins are split.", "Coordinates of k are in the reciprocal axes of the conventional cell.", "The remaining notes are on the crystal's structure and ground state.", "Without spin–orbit coupling, the gap in r²SCAN+rVV10 of a halide of Tl or Pb is typically about 10% too narrow.", "With spin–orbit coupling a gap in r²SCAN+rVV10 is usually too narrow, so it needn't be nearer the real one than the gap without."], "caution": "The crystal's structure or ground state is in some doubt; see the notes after the results.", "structure": {"origin_choice": 2, "cell": {"a": 9.977, "c": 8.402}, "sites": [["Tl", "4a", 0, 0.75, 0.125], ["In", "4b", 0, 0.25, 0.375], ["Cl", "16h", 0, 0.0622, 0.2017]], "relaxed_in": "r²SCAN+rVV10", "starting_structure": "a calculated one from the Alexandria database"}, "values": {"r²SCAN_gap_without_the_coupling_eV": 3.9, "r²SCAN_gap_with_the_coupling_eV": 3.75, "valence_top_at": "near k = (0.35, 0.35, 0)", "conduction_bottom_at": "zone-boundary point k = (0.5, 0.5, 0.5)", "valence_spin_splitting_meV": 0, "valence_spin_splitting_coefficient_α_eV_Å": 0, "conduction_spin_splitting_meV": 0, "conduction_spin_splitting_coefficient_α_eV_Å": 0}, "ground_state": {"method": "r²SCAN+rVV10", "program": "dft", "energy_above_hull_meV_per_atom": 88, "magnetic_order": "none"}, "notes_on_the_results": {"notes": ["Without the coupling, neither edge is a threefold level that lies clear of the other bands, so no split-off energy is given.", "The remaining notes are on the crystal's structure and ground state.", "Another structure of this formula, one built by analogy with a form of TlGaCl₄, in space group Pnma, lies 23 meV per atom below the crystal."]}, "run_times": {"this_property": ["r²SCAN single point, 2 runs (12 atoms): 7 s (3×3×3 k-mesh) and 13 s (5×5×5 k-mesh) on 4 vCPUs (Intel Xeon).", "r²SCAN single point with band energies, 4 runs (12 atoms, 3×3×3 k-mesh): from 15 s (bands at 19 k-points) to 22 s (bands at 38 k-points) on 4 vCPUs (Intel Xeon), summing to 74 s.", "r²SCAN+SOC single point with band energies (12 atoms, 3×3×3 k-mesh, with a search for the band edges over many further k-points): 12 s on 16 vCPUs (Intel Xeon).", "Together these used 9.5 vCPU-minutes."]}}